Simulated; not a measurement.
{"formula": "SrNbAsO6", "space_group": "P312", "property": "relaxed structure and formation energy", "method": {"name": "r²SCAN", "program": "dft", "known_error": "On oxides and halides in our tests, it missed measured formation enthalpies by 0.07 eV per atom and volumes by 1% on average. Its competing phases and elements may have used any of our builds. Put on one zero, their energies agreed within 0.13 meV per atom in nine of ten, but about one magnetic run in fifty ended in another state."}, "notes": ["A learned potential took the relaxation's first steps, and DFT finished it. No distortion of lower symmetry was looked for, except any that an order of spins or orbitals brings, so the crystal may be unstable against one.", "The hull is built from a list of measured and predicted phases of these elements, in the same method. Most of those were relaxed by a learned potential and then loosely by DFT, which in a few left the potential's cell as it was.", "In our tests the cohesive energies of 22 transition metals missed by 0.4 eV per atom on average, and a compound carries its elements' errors in proportion.", "Our list of phases has no other structure of this formula, so none was compared.", "The gap in r²SCAN is typically 20 to 30% too narrow, by our tests."], "values": {"formation_energy_eV_per_atom": -2.461, "energy_above_hull_meV_per_atom": 71, "cohesive_energy_eV_per_atom": 5.59, "band_gap_eV": 2.9, "gap_is_direct": false, "least_direct_gap_eV": 2.93, "density_g_per_cm3": 4.79, "volume_Å3_per_atom": 13.53, "magnetic_order": "none", "dimensions_of_bonding": 3, "is_polar": false, "nearest_neighbours_Å": {"As–O": 1.84, "Nb–O": 1.99, "Sr–O": 2.55}, "neighbours": {"Sr": "6 O at 2.55 Å [SrO₆ octahedron, angles 84 to 99°]", "Nb": "6 O at 1.99 Å [NbO₆ octahedron, angles 75 to 98°]", "As": "6 O at 1.84 Å [AsO₆ octahedron, angles 82 to 98°]", "O": "1 As at 1.84 Å, 1 Nb at 1.99 Å (As–O–Nb 101°) and 1 Sr at 2.55 Å"}, "shortest_distances_of_other_pairs_Å": {"Sr–Nb": 3.99}, "lowest_mixture_of_other_formulas": [{"formula": "SrAs2O6", "space_group": "P6_3/mcm", "share_of_atoms": 0.5, "formation_energy_eV_per_atom": -1.934, "structure_is_from": "the Materials Project"}, {"formula": "SrNb2O6", "space_group": "P2_1/c", "share_of_atoms": 0.5, "formation_energy_eV_per_atom": -3.131, "structure_is_from": "the Materials Project"}], "energy_above_that_mixture_meV_per_atom": 71}, "structure": {"cell": {"a": 5.134, "c": 5.333}, "sites": [["Sr", "1a", 0, 0, 0], ["Nb", "1d", "1/3", "2/3", 0.5], ["As", "1f", "2/3", "1/3", 0.5], ["O", "6l", 0.3944, 0.0215, 0.3022]], "relaxed_in": "r²SCAN", "before_relaxation": {"source": "a calculated one from the Alexandria database", "space_group": "P312", "cell": {"a": 5.216, "c": 5.381}, "sites": [["Sr", "1a", 0, 0, 0], ["Nb", "1d", "1/3", "2/3", 0.5], ["As", "1f", "2/3", "1/3", 0.5], ["O", "6l", 0.3941, 0.0209, 0.3005]]}}, "notes_on_the_results": {"notes": ["Through its 6 O, Sr shares corners with 6 Nb and 6 As. Through its 6 O, Nb shares edges with 3 As, and corners with 6 Sr. Through its 6 O, As shares edges with 3 Nb, and corners with 6 Sr.", "The formation energy is relative to fcc Sr (ferromagnetic in r²SCAN, unlike the real metal; the moments lower that metal by about 8 meV per Sr atom), bcc Nb, black As (not its usual form) and O₂ molecules.", "No moments survive from a start with parallel spins.", "The band gap is indirect, from M to Γ. The least direct gap lies at Γ."]}, "run_times": {"relaxation_and_ground_state": ["The learned potential PET-MAD, first guess at the structure, which DFT may not use (9 atoms): 14 s on 4 vCPUs (Intel Xeon).", "r²SCAN single point, 2 runs (9 atoms): 9 s (81 k-points, spin-polarised) and 13 s (448 k-points) on 4 vCPUs (AMD EPYC).", "r²SCAN relaxation (9 atoms, 81 k-points, 6 steps): 10 s on 4 vCPUs (AMD EPYC).", "r²SCAN single point with band energies, 2 runs (9 atoms, 81 k-points): 6 s (bands at 9 k-points) and 11 s (bands at 65 k-points) on 4 vCPUs (AMD EPYC).", "Together these used 4.2 vCPU-minutes."]}}